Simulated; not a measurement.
{"formula": "Mg3Al2Se6", "space_group": "R3", "property": "electronic permittivity and Born charges", "method": {"name": "HSE06 perturbation theory, with the ions held, on the structure from r²SCAN+rVV10", "program": "dft", "known_error": "In our tests of HSE06 on 19 crystals without moments, the electronic permittivity was typically 2% from the measured one, and at worst 35% too low."}, "notes": ["The indices and the reflectance, at normal incidence, hold well below the gap and above the vibrations, and the polarisability is by Clausius and Mossotti's relation. A single permittivity is a mean over directions, and the single index and the reflectance follow from the mean electronic permittivity. The principal indices are listed lowest first, and the birefringence is their spread.", "Tensors have x along a and y in the plane of a and b, and a Born tensor is that of the atom at its site's listed position, with a row for each direction of the field. An element's sites are numbered in the structure's order.", "The structure's stability wasn't tested in HSE06.", "The remaining notes are on the crystal's structure and ground state.", "The gap in r²SCAN+rVV10 is typically 20 to 30% too narrow, by our tests."], "caution": "Some of these results are doubtful; see the notes after them.", "structure": {"cell": {"a": 7.109, "c": 19.646}, "sites": [["Mg", "9b", 0.0048, 0.3133, 0], ["Al", "3a", 0, 0, 0.1686], ["Al", "3a", 0, 0, 0.5046], ["Se", "3a", 0, 0, 0.2907], ["Se", "3a", 0, 0, 0.6276], ["Se", "3a", 0, 0, 0.9449], ["Se", "9b", 0.0251, 0.3348, 0.1315]], "relaxed_in": "r²SCAN+rVV10", "starting_structure": "a calculated one, made by putting other elements into a structure from the Materials Project or the Crystallography Open Database and relaxing it with the learned potential PET-OMat"}, "values": {"electronic_permittivity": 4.61, "refractive_index": 2.15, "principal_refractive_indices": [2.141, 2.141, 2.158], "birefringence": 0.016, "reflectance_below_the_gap": 0.133, "electronic_polarisability_Å3_per_formula_unit": 37.4, "electronic_permittivity_tensor": [[4.58, 0, 0], [0, 4.58, 0], [0, 0, 4.66]], "born_charges_e": [{"site": "Mg", "mean": 1.92, "tensor": [[1.82, -0.03, 0.25], [-0.04, 1.86, 0.02], [0.22, -0.21, 2.07]]}, {"site": "Al1", "mean": 2.52, "tensor": [[2.57, 0.53, 0], [-0.53, 2.57, 0], [0, 0, 2.43]]}, {"site": "Al2", "mean": 2.51, "tensor": [[2.59, -0.54, 0], [0.54, 2.59, 0], [0, 0, 2.34]]}, {"site": "Se1", "mean": -1.86, "tensor": [[-1.68, -0.03, 0], [0.03, -1.68, 0], [0, 0, -2.22]]}, {"site": "Se2", "mean": -1.86, "tensor": [[-1.75, 0.05, 0], [-0.05, -1.75, 0], [0, 0, -2.07]]}, {"site": "Se3", "mean": -1.71, "tensor": [[-1.9, -0.04, 0], [0.04, -1.9, 0], [0, 0, -1.33]]}, {"site": "Se4", "mean": -1.78, "tensor": [[-1.06, -0.01, -0.31], [-0.01, -2.49, -0.08], [-0.31, -0.02, -1.79]]}]}, "ground_state": {"method": "r²SCAN+rVV10", "program": "dft", "energy_above_hull_meV_per_atom": 49, "magnetic_order": "none"}, "notes_on_the_results": {"notes": ["Those differ slightly, which adds to the error of any difference between the runs, and can by itself fail a check.", "The field's k-mesh was a little too coarse. So HSE06's response is corrected by two thirds of the change that r²SCAN shows from that mesh to a converged one, since HSE06's electronic permittivity changed by about that share in our tests. Uncorrected, the mean electronic permittivity is 4.52."]}, "run_times": {"this_property": ["HSE06 single point (11 atoms, 16 k-points): 32 s on 16 vCPUs (Intel Xeon).", "HSE06 DFPT permittivity and Born charges with their ground state (11 atoms, 16 k-points): 6.3 min on 16 vCPUs (Intel Xeon).", "r²SCAN DFPT permittivity and Born charges with their ground state (11 atoms, 16 k-points): 2.6 min on 4 vCPUs (Intel Xeon).", "r²SCAN DFPT permittivity and Born charges with their ground state (11 atoms, 4×4×4 k-mesh, further k-points of its own for the field's response): 78 s on 4 vCPUs (Intel Xeon 6975P-C).", "Together these used 2.1 vCPU-hours."]}}